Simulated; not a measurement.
{"formula": "Co2Rh3Pt2", "space_group": "Cmmm", "property": "orbital make-up of the electronic states", "method": {"name": "r²SCAN, with Löwdin's projections of the states", "program": "our DFT code", "known_error": "In our tests on 61 crystals, our DFT code and VASP agreed within 0.05 eV on a centre and 1 point on a share nine times in ten, but another choice of orbitals often changes a share by 10 to 60% of itself, and typically moves a centre by 0.1 eV, or by 0.3 for an early metal's d and 0.7 for a metal's p."}, "notes": ["Our DFT code projects the states on free atoms' orbitals, made orthogonal by Löwdin's method, and our own script averages over energy, so counts and shares are approximate.", "A shell's centre is the mean energy of the middle 80% of its filled states, over all its element's atoms, and its marks are the means around their 10% and 90% points. Its count includes its share of the bonds, so a formally empty shell has one too.", "Energies are from the Fermi level, and states are counted down to −12 eV. A shell may have gaps between its marks, so its centre is a mean and needn't be a level. Weight in a distant band can pull a mark far out, and the centre too.", "Densities of states are of both spins, and are converged to about 5%, except beside narrow peaks and in dips. Those at the Fermi level are averaged over about 0.1 eV, so beside a steep edge they take in its tail.", "The rest of the states lies in shells that aren't named, such as most elements' outer s, or in no orbital, as between the atoms. Most metals' empty p shells aren't projected on, so their neighbours' counts and shares take in part of that weight.", "These states are calculated without spin–orbit coupling, which would split Pt 5d.", "The remaining notes are on the crystal's structure and ground state.", "r²SCAN puts the magnetic metals Cr, Fe and Co too low in energy beside many of their compounds, so one that has been made can seem unstable, most of all where that element is among its competing phases.", "r²SCAN can give a metal moments that are too large, or that the real one lacks, and can choose the wrong order."], "values": {"filled_shells": {"Co 3d": {"electrons_per_atom": 7.6, "centre_eV": -3.1, "lower_mark_eV": -5.4, "upper_mark_eV": -0.8}, "Rh 4d": {"electrons_per_atom": 8.2, "centre_eV": -3.0, "lower_mark_eV": -5.4, "upper_mark_eV": -0.7}, "Pt 5d": {"electrons_per_atom": 9.0, "centre_eV": -3.49, "lower_mark_eV": -5.9, "upper_mark_eV": -1.0}}, "states_at_the_fermi_level_per_eV_per_atom": 0.98, "mean_states_per_eV_per_atom_in_ranges_from_the_fermi_level": {"−1.5 to 0 eV": 1.26, "−0.3 to 0 eV": 1.06, "0 to 0.3 eV": 1.0, "0 to 1.5 eV": 0.98}, "shares_at_the_fermi_level_percent": {"Rh 4d": 49, "Co 3d": 27, "Pt 5d": 16, "the rest": 8}, "states_at_the_fermi_level_per_eV_per_atom_of_its_element": {"Co 3d": 0.92, "Rh 4d": 1.12, "Pt 5d": 0.55}}, "structure": {"cell": {"a": 2.691, "b": 26.559, "c": 2.698}, "sites": [["Co", "4i", 0, 0.138, 0], ["Rh", "2a", 0, 0, 0], ["Rh", "4j", 0, 0.4281, 0.5], ["Pt", "4j", 0, 0.2949, 0.5]], "relaxed_in": "r²SCAN", "starting_structure": "a calculated one from the Alexandria database"}, "ground_state": {"method": "r²SCAN", "program": "our DFT code", "energy_above_hull_meV_per_atom": 73, "magnetic_order": "antiferromagnetic"}, "notes_on_the_results": {"notes": ["Within 1.5 eV of the Fermi level the density of states, per eV and atom and averaged over about 0.1 eV, is highest (1.50) at −0.95 eV. Within 1.5 eV of the Fermi level it is lowest (0.37) at the upper end of that range."]}, "run_times": {"this_property": ["Our DFT code, r²SCAN single point with density of states (14 atoms, 507 k-points, 1,728-point k-mesh for the density of states, spin-polarised): 6.6 min on 16 vCPUs (Intel Xeon)."]}}